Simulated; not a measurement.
{"formula": "La4Ga2N", "space_group": "I4/mmm", "property": "Bader charges", "method": {"name": "r²SCAN, with Bader's analysis of the density", "program": "our DFT code", "known_error": "In our tests on over 100 crystals, our DFT code's and VASP's mean charges of an element differed by 0.01 e in the median, and by about 0.3 e at most, in perchlorates, where our DFT code's match a calculation with all the electrons."}, "notes": ["Sites are numbered by element in the order of the structure's list, and are given only where an element's atoms differ by 0.05 e or more.", "A Bader charge is not an oxidation state: in a salt it's usually smaller, and in an alloy it also counts how the atoms share the space.", "Our own script averages the atoms' charges, and gives any maximum of the density on a bond between two like atoms of a non-metal or metalloid to those atoms.", "Electrons between the atoms, as in an electride, count as an atom's unless the density has a maximum there."], "structure": {"cell": {"a": 5.008, "c": 15.724}, "sites": [["La", "4c", 0, 0.5, 0], ["La", "4e", 0, 0, 0.1724], ["Ga", "4e", 0, 0, 0.3683], ["N", "2a", 0, 0, 0]], "relaxed_in": "r²SCAN", "starting_structure": "a calculated one from the Alexandria database"}, "values": {"mean_charges_e": {"La": 1.35, "Ga": -1.79, "N": -1.82}, "charges_of_unlike_sites_e": {"La1": 1.32, "La2": 1.38}, "mean_basin_volumes_Å3": {"La": 25.7, "Ga": 39.6, "N": 15.0}}, "ground_state": {"method": "r²SCAN", "program": "our DFT code", "energy_above_hull_meV_per_atom": 81, "magnetic_order": "none"}, "run_times": {"this_property": ["Our DFT code, r²SCAN single point with Bader charges (7 atoms, 512 k-points): 20 s on 4 vCPUs (Intel Xeon)."]}}